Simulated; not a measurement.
{"formula": "Ba2Si3O8", "space_group": "P2_1", "property": "Pockels effect", "method": {"name": "r²SCAN perturbation theory for χ⁽²⁾, the Raman tensors, the Born charges and the vibrations at Γ, in a clamped cell at 0 K and at low optical frequency", "program": "The DFT code, with our own scripts for combining those by Veithen, Gonze and Ghosez's formula", "known_error": "In our tests on ten bulk crystals with gaps over 1.5 eV in r²SCAN, a main entry was typically 16% from the measured one and 0.6 to 1.3 times it, but three or four times off against films of AlN and GaN, and other entries were rougher."}, "notes": ["r is in Voigt's notation, with x along a, y along b and z normal to both. Symmetry gives the entries that aren't listed, and all change sign in the inverted crystal.", "Each largest value is over all polarisations of the light and directions of the field. The field's sense, which isn't given, is the one that makes r positive, and its parts' signs follow that.", "A field E changes the refractive index n by −n³rE/2.", "The electrons' and the ions' parts are given for the six largest entries only.", "The remaining notes are on the crystal's structure and ground state.", "The gap in r²SCAN is typically 20 to 30% too narrow, by our tests."], "caution": "Some of these results are doubtful; see the notes after them.", "structure": {"cell": {"a": 12.47, "b": 4.693, "c": 13.992, "beta": 93.49}, "sites": [["Ba", "2a", 0.0819, 0, 0.1107], ["Ba", "2a", 0.083, 0.9547, 0.6112], ["Ba", "2a", 0.356, 0.4678, 0.5308], ["Ba", "2a", 0.3568, 0.4554, 0.0329], ["Si", "2a", 0.1498, 0.0221, 0.3886], ["Si", "2a", 0.1506, 0.9311, 0.8884], ["Si", "2a", 0.2236, 0.4323, 0.7752], ["Si", "2a", 0.224, 0.5289, 0.2758], ["Si", "2a", 0.4715, 0.5256, 0.812], ["Si", "2a", 0.475, 0.5268, 0.3123], ["O", "2a", 0.0293, 0.9531, 0.4153], ["O", "2a", 0.0309, 0.0097, 0.9152], ["O", "2a", 0.1409, 0.6031, 0.8424], ["O", "2a", 0.1469, 0.356, 0.3475], ["O", "2a", 0.184, 0.8576, 0.2898], ["O", "2a", 0.1898, 0.1003, 0.7923], ["O", "2a", 0.213, 0.4494, 0.1659], ["O", "2a", 0.2135, 0.499, 0.6644], ["O", "2a", 0.2352, 0.9539, 0.9787], ["O", "2a", 0.2347, 0.9815, 0.4778], ["O", "2a", 0.3428, 0.49, 0.8272], ["O", "2a", 0.3457, 0.4971, 0.3253], ["O", "2a", 0.4649, 0.9468, 0.5886], ["O", "2a", 0.4657, 0.9443, 0.0901], ["O", "2a", 0.4962, 0.8587, 0.7855], ["O", "2a", 0.4986, 0.3592, 0.7136]], "relaxed_in": "r²SCAN", "starting_structure": "a calculated one from the Materials Project"}, "values": {"largest_r_pm_per_V": 0.24, "largest_n3r_pm_per_V": 1.07, "largest_n3r_over_the_permittivity_along_the_field_pm_per_V": 0.14, "of_the_largest_r": {"light_polarised": "at θ = 63° from z and φ = 72° from x", "field": "at θ = 46° from z and φ = −63° from x", "electrons_part_pm_per_V": 0.06, "ions_part_pm_per_V": 0.19, "clamped_permittivity_along_the_field": 8.44}, "of_the_largest_n3r_over_the_permittivity": {"light_polarised": "at θ = 60° from z and φ = 65° from x", "field": "at θ = 24° from z and φ = −54° from x", "refractive_index": 1.637, "r_pm_per_V": 0.23, "electrons_part_pm_per_V": 0.05, "ions_part_pm_per_V": 0.18, "clamped_permittivity_along_the_field": 7.44, "vibrations_that_give_most": [{"frequency_cm-1": 154, "part_pm_per_V": 0.22, "kinetic_energy": "47% on O, 37% on Ba and 16% on Si"}, {"frequency_cm-1": 157, "part_pm_per_V": -0.21, "kinetic_energy": "61% on O, 25% on Ba and 14% on Si"}]}, "r_pm_per_V": {"r22": -0.22, "r63": 0.14, "r43": 0.13, "r41": 0.11, "r12": 0.06, "r61": -0.01, "r32": 0.0, "r52": 0.0}, "electrons_parts_pm_per_V": {"r22": -0.08, "r63": 0.01, "r43": 0.04, "r41": 0.01, "r12": 0.01, "r61": 0.01}, "ions_parts_pm_per_V": {"r22": -0.15, "r63": 0.13, "r43": 0.09, "r41": 0.1, "r12": 0.05, "r61": -0.02}, "refractive_indices_for_light_polarised": {"at θ = 83° from z and φ = 0° from x": 1.628, "along b": 1.634, "at θ = 7° from z and φ = 180° from x": 1.653}}, "measured": ["Measured on Ba2Si3O8 (P21/c): refractive index 1.645 (at 589 nm, greatest principal value).", "Measured on Ba2Si3O8 (orthorhombic): refractive index 1.625 (single crystal, at 589 nm, middle principal value).", "Measured on Ba2Si3O8 (P21/c): refractive index 1.625 (powder, at 589 nm, middle principal value, immersion)."], "ground_state": {"method": "r²SCAN", "program": "dft", "energy_above_hull_meV_per_atom": 0, "magnetic_order": "none"}, "notes_on_the_results": {"notes": ["The electrons' response keeps r²SCAN's own gap, which is about 5.2 eV on its k-mesh, though a mesh can miss the band edges. The cell is clamped, as above its acoustic resonances, so the part that a piezoelectric strain adds is left out.", "An error of 0.06 eV/Å² in the force constants could change the largest r by up to about 0.09 pm/V.", "The product n³r is largest for about the same light and field as r.", "An error of 0.06 eV/Å² in the force constants could change the r in the largest n³r over the permittivity by up to about 0.06 pm/V."]}, "run_times": {"this_property": ["r²SCAN DFPT Raman tensors and χ⁽²⁾ with their ground state (52 atoms, 4 k-points, 32-point k-mesh for the density and further k-points of its own for the field's response): 3.0 min on 16 vCPUs (AMD EPYC).", "r²SCAN DFPT Γ-point phonons, permittivity and Born charges with their ground state (52 atoms, 12 k-points, 12-point k-mesh for the density and further k-points of its own for the field's response): 7.2 min on 16 vCPUs (AMD EPYC).", "Together these used 2.7 vCPU-hours."]}}